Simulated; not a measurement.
{"material": "amorphous Al₀.₅Ga₀.₅O₁.₂₉N₀.₁₄ on Si", "family": "amorphous insulators on silicon, germanium and other cubic channels", "design": {"channel": "Si", "host": "Ga", "guest": "Al", "share": 0.5, "nitrogen": 0.1}, "what": "one cell of amorphous Al₀.₅Ga₀.₅O₁.₂₉N₀.₁₄", "formula": "Al26Ga26N8O66", "method": "Quenched from the melt with the learned potential PET-MAD, which also gave the vibrations, and relaxed with its cell in r²SCAN (our DFT code). The gap with vibrations is from one snapshot, so its difference from the gap at rest is noisy. A gap is at Γ. It passes over one filled level for every 20 anions, and up to as many empty ones that are spread over fewer than ten atoms. The optical permittivity is from r²SCAN in VASP.", "check_against_measurements": {"summary": "This method failed its check, against internal photoemission from one group on 12 channels and photoemission from seven groups on silicon. Between channels, a change in the insulator's conduction edge over the channel's valence edge was 0.68 eV off (root mean square), where 0.5 was allowed and predicting no change gives 0.70. A change of insulator was 0.69 eV off for electrons, against 0.64, and 0.87 for holes, against 0.92. Without silica, both were about twice as far off as predicting no change. Against internal photoemission, the conduction edges of insulators other than silica lay 0.5 eV too low on silicon, on average, and 0.5 eV too high on germanium. Barriers for holes were 0.7 eV too high on average, and Al₂O₃'s and HfO₂'s on silicon 0.9 to 2.3 eV too high. Nine of the alloy channels weren't compared, SiGe among them. The channel's gap, which the barrier for electrons subtracts, is unchecked, as are the density, the permittivity and the bonds.", "properties": {}}, "caveats": ["By our own rule, a cell is partly crystallised if its cations' strongest Bragg peak is over half a perfect crystal's. Glassy ones have 0.15 to 0.4 of it, and some lie between.", "The hybrid's gaps of these glasses can miss those of real films by about 2 eV either way. Silica's is 9.9 eV against a measured 8.9 (Afanas'ev and Stesmans, 2000)."], "quench_ps": 13.8, "partly_crystallised": false, "density_g_cm3": 3.915, "optical_permittivity_zz": 3.102, "gap_ev": {"r2scan": 3.177, "hse06": 4.307, "dielectric_dependent_pbe0": 5.771, "dielectric_dependent_pbe0_with_vibrations": 5.528}, "cations": {"Al": {"anions_around": 4.269, "median_bond_angstrom": 1.801}, "Ga": {"anions_around": 4.269, "median_bond_angstrom": 1.883}}, "largest_force_left_ev_angstrom": 0.032, "structure_from_learned_potential": {"lattice_angstrom": [[11.611, 0.0, 0.0], [0.0, 11.611, 0.0], [0.0, 0.0, 11.611]], "sites_fractional": [["Ga", 0.9849, 0.2245, 0.4108], ["O", 0.3154, 0.5883, 0.1025], ["N", 0.419, 0.2092, 0.3431], ["O", 0.163, 0.0591, 0.8536], ["O", 0.2348, 0.3965, 0.976], ["O", 0.8001, 0.6039, 0.7939], ["O", 0.0968, 0.5118, 0.5845], ["Ga", 0.5517, 0.5263, 0.5511], ["O", 0.8494, 0.4321, 0.197], ["Ga", 0.1248, 0.4227, 0.8604], ["O", 0.8136, 0.2564, 0.0405], ["N", 0.7509, 0.8809, 0.8419], ["O", 0.4925, 0.1569, 0.1058], ["O", 0.4017, 0.1435, 0.8678], ["Al", 0.1975, 0.9842, 0.7063], ["O", 0.4626, 0.5009, 0.8959], ["Ga", 0.1256, 0.0178, 0.4214], ["Al", 0.7816, 0.2874, 0.1872], ["Ga", 0.1904, 0.7128, 0.835], ["Ga", 0.2768, 0.9146, 0.1688], ["O", 0.2069, 0.774, 0.2026], ["Ga", 0.9482, 0.3163, 0.99], ["Ga", 0.6478, 0.8873, 0.983], ["Al", 0.4836, 0.2533, 0.4838], ["Ga", 0.2651, 0.5172, 0.233], ["Ga", 0.8828, 0.9837, 0.8635], ["Al", 0.283, 0.0839, 0.9482], ["O", 0.3484, 0.7059, 0.8494], ["O", 0.3979, 0.2178, 0.6117], ["Al", 0.0706, 0.155, 0.7783], ["Al", 0.8963, 0.8596, 0.1073], ["Al", 0.4639, 0.8464, 0.3572], ["O", 0.8783, 0.9398, 0.235], ["O", 0.0952, 0.5431, 0.1937], ["Ga", 0.9044, 0.0538, 0.5865], ["Ga", 0.2647, 0.2698, 0.3507], ["Al", 0.1992, 0.299, 0.0935], ["O", 0.7052, 0.3121, 0.6859], ["O", 0.8636, 0.1947, 0.2805], ["O", 0.3365, 0.7861, 0.4107], ["Ga", 0.8728, 0.4636, 0.4431], ["O", 0.0796, 0.7861, 0.4112], ["Al", 0.2538, 0.2778, 0.6244], ["N", 0.9667, 0.9384, 0.9895], ["Ga", 0.3904, 0.82, 0.9493], ["O", 0.5257, 0.3983, 0.4532], ["Al", 0.36, 0.4797, 0.0114], ["N", 0.2465, 0.5817, 0.3837], ["O", 0.5941, 0.0246, 0.9207], ["O", 0.6503, 0.5544, 0.2541], ["Ga", 0.4749, 0.6076, 0.775], ["Al", 0.5257, 0.1515, 0.9626], ["O", 0.8966, 0.2179, 0.5573], ["Al", 0.8546, 0.0513, 0.3263], ["Al", 0.6444, 0.4266, 0.3504], ["O", 0.9749, 0.7504, 0.1902], ["O", 0.4254, 0.9272, 0.2293], ["O", 0.9743, 0.0422, 0.7327], ["O", 0.2389, 0.9945, 0.3093], ["Ga", 0.1003, 0.6805, 0.1164], ["O", 0.1435, 0.1786, 0.3992], ["O", 0.7854, 0.1187, 0.8257], ["Al", 0.4801, 0.2779, 0.1914], ["Al", 0.7277, 0.875, 0.2686], ["O", 0.5619, 0.0554, 0.6722], ["O", 0.7638, 0.3529, 0.4158], ["O", 0.1177, 0.7384, 0.9746], ["O", 0.0401, 0.2737, 0.862], ["Al", 0.111, 0.7942, 0.5694], ["Al", 0.3492, 0.658, 0.5048], ["Ga", 0.6567, 0.6692, 0.372], ["O", 0.9863, 0.4701, 0.9475], ["O", 0.4686, 0.3898, 0.0795], ["O", 0.6044, 0.5136, 0.6971], ["O", 0.2355, 0.1606, 0.0629], ["Ga", 0.9657, 0.6033, 0.5963], ["O", 0.8446, 0.6388, 0.0396], ["O", 0.1654, 0.1598, 0.6613], ["Al", 0.5706, 0.4136, 0.9678], ["O", 0.7376, 0.8587, 0.1104], ["Ga", 0.1153, 0.9057, 0.9418], ["O", 0.6943, 0.5461, 0.4628], ["O", 0.3819, 0.558, 0.6361], ["Ga", 0.7452, 0.2608, 0.5456], ["O", 0.1453, 0.8547, 0.7825], ["O", 0.5272, 0.7938, 0.0062], ["O", 0.2519, 0.355, 0.4914], ["Ga", 0.3996, 0.0535, 0.3253], ["O", 0.5016, 0.655, 0.4707], ["Ga", 0.1398, 0.4674, 0.4398], ["O", 0.3424, 0.9809, 0.7134], ["O", 0.6939, 0.4889, 0.0024], ["Al", 0.7369, 0.2623, 0.8337], ["N", 0.2778, 0.3573, 0.2181], ["O", 0.7566, 0.9977, 0.6061], ["Al", 0.9461, 0.7348, 0.3423], ["O", 0.6022, 0.2755, 0.9078], ["O", 0.7142, 0.9992, 0.3635], ["N", 0.2784, 0.9278, 0.0048], ["O", 0.4874, 0.9717, 0.4434], ["O", 0.5943, 0.7979, 0.3056], ["O", 0.0479, 0.3154, 0.1195], ["O", 0.8088, 0.396, 0.8437], ["O", 0.1501, 0.5705, 0.7948], ["Al", 0.8405, 0.5311, 0.927], ["Al", 0.4264, 0.0997, 0.7163], ["O", 0.632, 0.3187, 0.234], ["Ga", 0.7523, 0.5564, 0.1347], ["Al", 0.7524, 0.4657, 0.7148], ["O", 0.2264, 0.6962, 0.5983], ["Al", 0.2252, 0.5347, 0.6662], ["O", 0.7961, 0.7583, 0.346], ["N", 0.0102, 0.3862, 0.3755], ["O", 0.5664, 0.734, 0.7574], ["Ga", 0.6283, 0.0245, 0.5066], ["O", 0.9829, 0.7493, 0.6328], ["O", 0.6187, 0.1836, 0.4902], ["Ga", 0.6762, 0.0088, 0.7651], ["N", 0.9666, 0.0443, 0.437], ["Ga", 0.7159, 0.7348, 0.7889], ["Al", 0.2091, 0.7347, 0.347], ["O", 0.863, 0.4835, 0.6074], ["O", 0.9425, 0.6062, 0.4263], ["Al", 0.0024, 0.4243, 0.2178], ["O", 0.226, 0.3861, 0.726], ["O", 0.1529, 0.9408, 0.564]]}, "structure_after_r2scan": {"lattice_angstrom": [[11.606, -0.149, 0.191], [-0.149, 11.851, 0.316], [0.191, 0.316, 11.368]], "sites_fractional": [["Ga", 0.9884, 0.2243, 0.4113], ["O", 0.329, 0.5879, 0.0959], ["N", 0.4183, 0.2163, 0.3394], ["O", 0.1606, 0.056, 0.8532], ["O", 0.2376, 0.3928, 0.9769], ["O", 0.7974, 0.6024, 0.786], ["O", 0.0971, 0.5103, 0.5888], ["Ga", 0.5421, 0.5197, 0.5531], ["O", 0.8581, 0.4322, 0.1955], ["Ga", 0.1272, 0.4173, 0.8627], ["O", 0.8087, 0.2528, 0.0491], ["N", 0.7469, 0.8798, 0.8458], ["O", 0.4982, 0.1497, 0.1258], ["O", 0.4053, 0.1394, 0.8752], ["Al", 0.1974, 0.9919, 0.6975], ["O", 0.4668, 0.4998, 0.8987], ["Ga", 0.1267, 0.0213, 0.4139], ["Al", 0.7864, 0.2931, 0.1957], ["Ga", 0.1959, 0.7131, 0.8251], ["Ga", 0.2727, 0.913, 0.167], ["O", 0.1995, 0.7722, 0.1992], ["Ga", 0.9454, 0.3078, 0.991], ["Ga", 0.6448, 0.8824, 0.9913], ["Al", 0.4848, 0.2524, 0.4811], ["Ga", 0.2586, 0.526, 0.2284], ["Ga", 0.8791, 0.9803, 0.8643], ["Al", 0.2771, 0.081, 0.9497], ["O", 0.3535, 0.7125, 0.8428], ["O", 0.3996, 0.2218, 0.6162], ["Al", 0.067, 0.151, 0.7799], ["Al", 0.8952, 0.8681, 0.1117], ["Al", 0.4623, 0.8589, 0.3508], ["O", 0.8787, 0.9488, 0.2345], ["O", 0.0925, 0.5482, 0.1853], ["Ga", 0.9004, 0.052, 0.5866], ["Ga", 0.2669, 0.2757, 0.3513], ["Al", 0.1957, 0.2934, 0.0972], ["O", 0.698, 0.311, 0.6844], ["O", 0.866, 0.1997, 0.2884], ["O", 0.3364, 0.7866, 0.4038], ["Ga", 0.8816, 0.4602, 0.4435], ["O", 0.0787, 0.7878, 0.4153], ["Al", 0.2565, 0.2796, 0.6282], ["N", 0.9699, 0.9361, 0.9855], ["Ga", 0.3877, 0.8163, 0.9512], ["O", 0.5237, 0.3972, 0.4532], ["Al", 0.3618, 0.473, 0.0167], ["N", 0.2453, 0.5842, 0.3831], ["O", 0.5927, 0.0216, 0.9332], ["O", 0.6583, 0.562, 0.2529], ["Ga", 0.4777, 0.6112, 0.7756], ["Al", 0.5253, 0.1443, 0.9741], ["O", 0.892, 0.2124, 0.5571], ["Al", 0.8573, 0.055, 0.3269], ["Al", 0.6491, 0.4356, 0.3549], ["O", 0.9644, 0.7552, 0.1943], ["O", 0.425, 0.9315, 0.2159], ["O", 0.9733, 0.0398, 0.7318], ["O", 0.2393, 0.0022, 0.2962], ["Ga", 0.0831, 0.6869, 0.1145], ["O", 0.1452, 0.1793, 0.3965], ["O", 0.7825, 0.119, 0.8255], ["Al", 0.4998, 0.2765, 0.1975], ["Al", 0.7292, 0.8803, 0.2777], ["O", 0.5605, 0.056, 0.675], ["O", 0.7657, 0.3595, 0.4159], ["O", 0.1191, 0.7381, 0.9675], ["O", 0.0393, 0.264, 0.8649], ["Al", 0.1139, 0.7975, 0.5782], ["Al", 0.3495, 0.6583, 0.4997], ["Ga", 0.6519, 0.6716, 0.3745], ["O", 0.984, 0.4584, 0.9373], ["O", 0.4683, 0.3807, 0.0848], ["O", 0.5979, 0.5089, 0.7002], ["O", 0.237, 0.1601, 0.0647], ["Ga", 0.967, 0.5997, 0.5969], ["O", 0.8591, 0.63, 0.0262], ["O", 0.165, 0.16, 0.6586], ["Al", 0.5737, 0.4111, 0.9674], ["O", 0.7386, 0.8575, 0.1171], ["Ga", 0.1165, 0.8998, 0.9333], ["O", 0.6892, 0.5452, 0.4666], ["O", 0.3802, 0.5586, 0.6366], ["Ga", 0.7432, 0.2589, 0.5455], ["O", 0.1466, 0.8543, 0.7703], ["O", 0.5233, 0.7868, 0.0069], ["O", 0.2532, 0.3552, 0.4914], ["Ga", 0.407, 0.0658, 0.2955], ["O", 0.5001, 0.6489, 0.4652], ["Ga", 0.1422, 0.4637, 0.4426], ["O", 0.3406, 0.9894, 0.7129], ["O", 0.6963, 0.486, 0.0045], ["Al", 0.7336, 0.2594, 0.8329], ["N", 0.2462, 0.3689, 0.2221], ["O", 0.7514, 0.9965, 0.6077], ["Al", 0.9424, 0.7399, 0.3521], ["O", 0.6009, 0.2718, 0.9172], ["O", 0.7148, 0.0025, 0.3653], ["N", 0.2774, 0.9251, 0.9997], ["O", 0.4853, 0.983, 0.4295], ["O", 0.5937, 0.8053, 0.3112], ["O", 0.0439, 0.3097, 0.1191], ["O", 0.8009, 0.394, 0.8404], ["O", 0.1621, 0.5677, 0.8029], ["Al", 0.8421, 0.5237, 0.9185], ["Al", 0.428, 0.1033, 0.7213], ["O", 0.6393, 0.3267, 0.2392], ["Ga", 0.7624, 0.5541, 0.1313], ["Al", 0.7447, 0.4649, 0.7101], ["O", 0.2272, 0.697, 0.5995], ["Al", 0.2249, 0.5337, 0.668], ["O", 0.7937, 0.766, 0.363], ["N", 0.0141, 0.386, 0.3788], ["O", 0.5766, 0.7314, 0.7463], ["Ga", 0.6226, 0.0274, 0.5058], ["O", 0.9844, 0.7397, 0.6398], ["O", 0.6184, 0.1849, 0.4852], ["Ga", 0.6744, 0.0086, 0.7679], ["N", 0.9681, 0.0446, 0.4363], ["Ga", 0.7223, 0.7354, 0.7898], ["Al", 0.2053, 0.7335, 0.3484], ["O", 0.864, 0.4788, 0.6073], ["O", 0.9441, 0.6055, 0.425], ["Al", 0.0124, 0.421, 0.2145], ["O", 0.2243, 0.3837, 0.7269], ["O", 0.1562, 0.9433, 0.558]]}, "run_times": ["r²SCAN and HSE06 on the channel's crystal in our DFT code (8 atoms): 26 s on 16 vCPUs (Intel Xeon).", "melt, quench and vibrations of the glass with PET-MAD, 6 runs (126 atoms): 3,796 to 3,954 s each on 4 vCPUs (AMD EPYC).", "r²SCAN relaxation of the glass in our DFT code, 6 runs (126 atoms): 141 to 302 s each on 16 vCPUs (AMD EPYC).", "levels of the glass in our DFT code, once with HSE06 and twice with dielectric-dependent PBE0, 6 runs (126 atoms): 407 to 602 s each on 16 vCPUs (AMD EPYC).", "melt and quench of the insulator on the channel with PET-MAD, 10 runs (244 atoms): 1,131 to 1,887 s each on 16 vCPUs (AMD EPYC, Intel Xeon).", "r²SCAN relaxation of the stack in our DFT code, 10 runs (244 atoms): 132 to 351 s each on 16 vCPUs (AMD EPYC, Intel Xeon)."]}